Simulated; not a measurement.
{"formula": "NaV2O5", "space_group": "Pmmn", "property": "formation and cohesive energy", "units": {"formation energy": "eV per atom", "cohesive energy": "eV per atom"}, "notes": ["The measured volume is a single paper's, mostly at room temperature, and other papers' can differ from it by 1 or 2%.", "These energies are for 0 K, without zero-point motion, and without spin–orbit coupling unless their method names it.", "The starting structure is a measured one from the Crystallography Open Database, with 16 atoms in the primitive cell.", "The ground states with a U are in r²SCAN+U (U = 1 eV on V) and PBE+U (U = 2.4 eV on V).", "Each ground state has the lowest of a few collinear magnetic orders, which needn't be the real crystal's.", "A method without structure_from relaxed the crystal itself. Its time sums all of its runs on this crystal, with any search of magnetic orders. A method with structure_from starts from that ground state, whose runs its time leaves out, and so does one with relaxed_again_from, which then relaxes the crystal by its own method. Runs on elements and free atoms, which many crystals share, are mostly left out too. Machines differ, so like runs' times can differ severalfold. K-points are counted before symmetry."], "calculated": {"the local density approximation": [{"method": "LDA", "program": "dft", "notes": ["Its PAW files were made for PBE, and in tests two programs' LDA formation energies typically differed by 0.01 eV per atom, and by 0.02 in oxides."], "values": {"formation energy": -2.609}, "volume_above_measured_percent": -8.8, "magnetic_order": "none", "vCPU_hours": 1.4, "longest_run": "LDA relaxation (16 atoms, 216 k-points, spin-polarised, 9 steps): 2.3 min on 16 vCPUs (AMD EPYC)"}], "GGAs": [{"method": "BLYP", "program": "dft", "values": {"formation energy": -2.511}, "volume_above_measured_percent": 10.3, "magnetic_order": "antiferromagnetic", "vCPU_hours": 3.1, "longest_run": "BLYP relaxation (32 atoms, 48 k-points, spin-polarised, 5 steps): 1.9 min on 16 vCPUs (AMD EPYC)"}, {"method": "PBE", "program": "dft", "values": {"formation energy": -2.358}, "volume_above_measured_percent": 6.3, "magnetic_order": "antiferromagnetic", "vCPU_hours": 1.6, "longest_run": "PBE single point (16 atoms, 64 k-points, spin-polarised, light settings): 1.9 min on 4 vCPUs (AMD EPYC)"}, {"method": "PBEsol", "program": "dft", "values": {"formation energy": -2.39}, "volume_above_measured_percent": -0.5, "magnetic_order": "antiferromagnetic", "vCPU_hours": 2.4, "longest_run": "PBEsol single point with band energies (32 atoms, 108 k-points, bands at 126 k-points, spin-polarised): 83 s on 16 vCPUs (Intel Xeon)"}, {"method": "revPBE", "program": "dft", "values": {"formation energy": -2.249}, "volume_above_measured_percent": 12.3, "magnetic_order": "antiferromagnetic", "vCPU_hours": 2.7, "longest_run": "revPBE relaxation (16 atoms, 100 k-points, spin-polarised, 11 steps): 1.9 min on 16 vCPUs (AMD EPYC)"}, {"method": "RPBE", "program": "dft", "values": {"formation energy": -2.25}, "volume_above_measured_percent": 13.3, "magnetic_order": "antiferromagnetic", "vCPU_hours": 2.3, "longest_run": "RPBE single point (32 atoms, 32 k-points, spin-polarised, light settings): 97 s on 16 vCPUs (AMD EPYC)"}], "GGAs with dispersion forces": [{"method": "PBE+D3", "program": "dft", "values": {"formation energy": -2.345}, "volume_above_measured_percent": -0.9, "magnetic_order": "antiferromagnetic", "vCPU_hours": 2.5, "longest_run": "PBE+D3 single point with band energies (32 atoms, 96 k-points, bands at 125 k-points, spin-polarised): 1.9 min on 16 vCPUs (Intel Xeon)"}, {"method": "revPBE+D3", "program": "dft", "values": {"formation energy": -2.225}, "volume_above_measured_percent": -1.7, "magnetic_order": "antiferromagnetic", "vCPU_hours": 2.4, "longest_run": "revPBE+D3 single point (16 atoms, 72 k-points, spin-polarised, light settings): 2.2 min on 4 vCPUs (AMD EPYC)"}], "meta-GGAs": [{"method": "r²SCAN", "program": "dft", "values": {"formation energy": -2.57, "cohesive energy": 5.65}, "volume_above_measured_percent": -1.0, "magnetic_order": "antiferromagnetic", "vCPU_hours": 2.6, "longest_run": "r²SCAN single point with band energies (32 atoms, 108 k-points, bands at 125 k-points, spin-polarised): 2.3 min on 16 vCPUs (Intel Xeon)"}, {"method": "r²SCAN+D3", "program": "dft", "values": {"formation energy": -2.57}, "volume_above_measured_percent": -4.0, "magnetic_order": "antiferromagnetic", "vCPU_hours": 2.5, "longest_run": "r²SCAN+D3 single point (16 atoms, 72 k-points, spin-polarised, light settings): 1.9 min on 4 vCPUs (AMD EPYC)"}, {"method": "r²SCAN+D4", "program": "dft", "values": {"formation energy": -2.602}, "volume_above_measured_percent": -2.9, "magnetic_order": "antiferromagnetic", "vCPU_hours": 2.8, "longest_run": "r²SCAN+D4 single point (16 atoms, 72 k-points, spin-polarised, light settings): 2.4 min on 4 vCPUs (AMD EPYC)"}, {"method": "r²SCAN+rVV10", "program": "dft", "values": {"formation energy": -2.6, "cohesive energy": 5.76}, "volume_above_measured_percent": -4.1, "magnetic_order": "antiferromagnetic", "vCPU_hours": 2.6, "longest_run": "r²SCAN+rVV10 single point (16 atoms, 72 k-points, spin-polarised, light settings): 2.2 min on 16 vCPUs (AMD EPYC)"}], "functionals with a Hubbard U": [{"method": "PBE+U", "program": "dft", "is_fitted_to_such_measurements": true, "notes": ["The reference energies of O₂, F₂, Cl₂ and each metal with a U, and most values of U, were fitted to measured formation enthalpies, which may have included this crystal's."], "values": {"formation energy": -2.422}, "volume_above_measured_percent": 7.0, "magnetic_order": "antiferromagnetic", "vCPU_hours": 1.7, "longest_run": "PBE+U single point (16 atoms, 64 k-points, spin-polarised, light settings): 2.5 min on 4 vCPUs (AMD EPYC)"}, {"method": "r²SCAN+U", "program": "dft", "is_fitted_to_such_measurements": true, "notes": ["The reference energies of O₂, F₂, Cl₂ and each metal with a U, and most values of U, were fitted to measured formation enthalpies, which may have included this crystal's."], "values": {"formation energy": -2.423}, "volume_above_measured_percent": -0.7, "magnetic_order": "antiferromagnetic", "vCPU_hours": 2.6, "longest_run": "r²SCAN+U single point with band energies (32 atoms, 108 k-points, bands at 125 k-points, spin-polarised): 2.3 min on 16 vCPUs (Intel Xeon)"}], "hybrid functionals": [{"method": "HSE06", "program": "dft", "values": {"formation energy": -2.451}, "volume_above_measured_percent": 2.4, "magnetic_order": "antiferromagnetic", "vCPU_hours": 22, "longest_run": "HSE06 relaxation (32 atoms, 18 k-points, spin-polarised, 6 steps): 29 min on 16 vCPUs (AMD EPYC)", "notes_on_the_results": {"notes": ["Its formation energy is from bcc Na (space group Im-3m), bcc V (space group Im-3m, ferromagnetic in the lowest state that our search found in HSE06, unlike the real metal; the moments lower it by about 35 meV per atom) and O₂ molecules."]}}, {"method": "HSE06+D3", "program": "dft", "values": {"formation energy": -2.407}, "volume_above_measured_percent": -5.2, "magnetic_order": "antiferromagnetic", "vCPU_hours": 25, "longest_run": "HSE06+D3 relaxation (32 atoms, 32 k-points, spin-polarised, 5 steps): 19 min on 32 vCPUs (Intel Xeon)", "notes_on_the_results": {"notes": ["Its formation energy is from bcc Na (space group Im-3m), bcc V (space group Im-3m, ferromagnetic in the lowest state that our search found in HSE06+D3, unlike the real metal; the moments lower it by about 35 meV per atom) and O₂ molecules."]}}, {"method": "HSEsol", "program": "dft", "values": {"formation energy": -2.493}, "volume_above_measured_percent": -2.3, "magnetic_order": "antiferromagnetic", "vCPU_hours": 16, "longest_run": "HSEsol relaxation (32 atoms, 18 k-points, spin-polarised, 5 steps): 21 min on 16 vCPUs (Intel Xeon)", "notes_on_the_results": {"notes": ["Its formation energy is from bcc Na (space group Im-3m), bcc V (space group Im-3m, ferromagnetic in the lowest state that our search found in HSEsol, unlike the real metal) and O₂ molecules."]}}, {"method": "r²SCAN0", "program": "dft", "values": {"formation energy": -2.598}, "volume_above_measured_percent": -2.4, "magnetic_order": "antiferromagnetic", "vCPU_hours": 17, "longest_run": "r²SCAN0 relaxation (32 atoms, 18 k-points, spin-polarised, 5 steps): 24 min on 16 vCPUs (Intel Xeon)", "notes_on_the_results": {"notes": ["Its formation energy is from bcc Na (space group Im-3m), bcc V (space group Im-3m, ferromagnetic in the lowest state that our search found in r²SCAN0, unlike the real metal) and O₂ molecules."]}}]}}